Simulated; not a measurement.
{"formula": "Ca2Rh5Ga2Si", "space_group": "P4/mbm", "property": "plasma frequency and Fermi velocity", "method": {"name": "r²SCAN", "program": "The DFT code and BoltzTraP2 26.3.1", "known_error": "In our tests on 28 metals, its plasma frequencies missed the measured ones by 13% in the median and were mostly too high, most of all in the magnets Fe and FeSn, at 1.7 and 2.6 times the measured."}, "notes": ["BoltzTraP2 interpolated the bands from 2955 irreducible k-points. The sums over the Fermi surface are at 300 K, without spin–orbit coupling. The plasma frequency is Drude's, unscreened. All electrons are taken to have one mean free path λ, which isn't calculated. Correlations that make electrons heavier are left out."], "structure": {"cell": {"a": 10.138, "c": 3.104}, "sites": [["Ca", "4g", 0.1707, 0.6707, 0], ["Rh", "2c", 0, 0.5, 0.5], ["Rh", "8j", 0.0618, 0.1888, 0.5], ["Ga", "4g", 0.3683, 0.8683, 0], ["Si", "2a", 0, 0, 0]], "relaxed_in": "r²SCAN", "starting_structure": "a calculated one from the Alexandria database"}, "values": {"plasma_frequency_eV": 2.68, "rms_fermi_velocity_1e5_m_per_s": 4.12, "resistivity_times_mean_free_path_1e-16_ohm_m2": 30.9, "lowest_plasma_frequency_eV": 2.48, "highest_plasma_frequency_eV": 2.78, "resistivity_times_mean_free_path_along_best_axis_1e-16_ohm_m2": 29.2, "resistivity_times_mean_free_path_along_worst_axis_1e-16_ohm_m2": 35.0}, "ground_state": {"method": "r²SCAN", "program": "dft", "energy_above_hull_meV_per_atom": 82, "magnetic_order": "none"}, "notes_on_the_results": {"notes": ["The plasma frequency is 2.78 eV in the ab plane and 2.48 along c, with a root mean square of 2.68. On their own k-mesh, these sums have 0.26 states per eV and atom at the Fermi level.", "The resistivity times λ is 29.2 × 10⁻¹⁶ Ω m² in the ab plane and 35.0 along c, with a harmonic mean of 30.9."]}, "run_times": {"this_property": ["r²SCAN single point with band energies, 15 runs (20 atoms, 144 k-points): from 18 s (bands at 42 k-points) to 2.0 min (bands at 320 k-points) on 16 vCPUs (Intel Xeon), summing to 18 min.", "BoltzTraP2, band interpolation and Boltzmann transport, 6 runs (20 atoms): from 3 s (12 bands, 190 irreducible k-points) to 80 s (12 bands, 2,955 irreducible k-points) on 4 vCPUs (AMD EPYC), summing to 1.8 min.", "Together these used 4.9 vCPU-hours."]}}